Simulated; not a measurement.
{"formula": "BaTiTeO6", "space_group": "P312", "property": "Pockels effect", "method": {"name": "r²SCAN perturbation theory for χ⁽²⁾, the Raman tensors, the Born charges and the vibrations at Γ, in a clamped cell at 0 K and at low optical frequency", "program": "The DFT code, with our own scripts for combining those by Veithen, Gonze and Ghosez's formula", "known_error": "In our tests on ten bulk crystals with gaps over 1.5 eV in r²SCAN, a main entry was typically 16% from the measured one and 0.6 to 1.3 times it, but three or four times off against films of AlN and GaN, and other entries were rougher."}, "notes": ["r is in Voigt's notation, with x along a and z along c. Symmetry gives the entries that aren't listed, and all change sign in the inverted crystal.", "Each largest value is over all polarisations of the light and directions of the field. The field's sense, which isn't given, is the one that makes r positive, and its parts' signs follow that.", "A field E changes the refractive index n by −n³rE/2.", "A direction in square brackets is a lattice vector's.", "The values leave out spin–orbit coupling.", "The remaining notes are on the crystal's structure and ground state.", "The gap in r²SCAN is typically 20 to 30% too narrow, by our tests."], "values": {"largest_r_pm_per_V": 4.29, "largest_n3r_pm_per_V": 34.1, "largest_n3r_over_the_permittivity_along_the_field_pm_per_V": 2.37, "of_the_largest_r": {"light_polarised": "at θ = 79° from z and φ = 60° from x", "field": "along [1 −1 0]", "electrons_part_pm_per_V": 0.89, "ions_part_pm_per_V": 3.4, "clamped_permittivity_along_the_field": 14.4, "vibrations_that_give_most": [{"frequency_cm-1": 424, "part_pm_per_V": 1.2, "kinetic_energy": "88% on O and 12% on Te"}, {"frequency_cm-1": 317, "part_pm_per_V": 1.2, "kinetic_energy": "80% on O and 13% on Te"}, {"frequency_cm-1": 489, "part_pm_per_V": 1.11, "kinetic_energy": "92% on O"}]}, "r_pm_per_V": {"r22": -4.13, "r41": 0.81}, "electrons_parts_pm_per_V": {"r22": -0.92, "r41": 0.0}, "ions_parts_pm_per_V": {"r22": -3.21, "r41": 0.81}, "refractive_indices_for_light_polarised": {"across c": 2.004, "along c": 1.753}}, "structure": {"cell": {"a": 5.233, "c": 5.748}, "sites": [["Ba", "1a", 0, 0, 0], ["Ti", "1d", "1/3", "2/3", 0.5], ["Te", "1f", "2/3", "1/3", 0.5], ["O", "6l", 0.3937, 0.0057, 0.6904]], "relaxed_in": "r²SCAN", "starting_structure": "a calculated one, made by putting other elements into a structure from the Materials Project or the Crystallography Open Database and relaxing it with the learned potential PET-OMat"}, "ground_state": {"method": "r²SCAN", "program": "dft", "energy_above_hull_meV_per_atom": 0, "magnetic_order": "none"}, "notes_on_the_results": {"notes": ["The electrons' response keeps r²SCAN's own gap, which is about 3.0 eV on its k-mesh, though a mesh can miss the band edges. The cell is clamped, as above its acoustic resonances, so the part that a piezoelectric strain adds is left out.", "The product n³r is largest for about the same light and field as r.", "The ratio of n³r to the clamped permittivity along the field is largest for about the same light and field as r."]}, "run_times": {"this_property": ["r²SCAN DFPT Raman tensors and χ⁽²⁾ with their ground state (9 atoms, 100 k-points, further k-points of its own for the field's response): 32 s on 16 vCPUs (AMD EPYC).", "r²SCAN DFPT Γ-point phonons, permittivity and Born charges with their ground state (9 atoms, 5×5×5 k-mesh, further k-points of its own for the field's response): 22 s on 16 vCPUs (AMD EPYC).", "Together these used 14 vCPU-minutes."]}}